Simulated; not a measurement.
{"series": "the passivants of one N vacancy (at N274, a vacancy of N) in a stack of Si₃N₄ on the polar faces of Al₀.₂₅Ga₀.₇₅N, by the passivant", "what_changes": "the passivant", "about": "These values are gathered from the members' own records, and the series may have further members that aren't given here. A pair of members is compared in the methods that have both. The methods disagree on it if two put it in opposite orders, each by more than any stated margin, and it's otherwise too close to tell if one is within that margin. Signs are counted likewise. A percentage is null where the mean size is within the margin. Agreement between methods doesn't show that they're right.", "quantities": [{"quantity": "the binding energy against the free atoms or radicals, in eV, with the Fermi level at mid-gap in Al₀.₂₅Ga₀.₇₅N", "methods_and_checks": ["Plane-wave PAW DFT, with waves that fade out about a cutoff of 510 eV and end at 561, the one k-point (¼, ¼, ¼) and 0.01 eV of Gaussian smearing. The meta-GGA r²SCAN and the screened hybrid HSE06 each relaxed all the atoms, at a fixed lattice. The learned potential PET-MAD proposed the forms. Each defect is in its lowest held charge, and a group such as OH is whole unless a note says otherwise. A layer's band edges are calculated apart, in the same functional on a k-mesh, and lined up by the potential at its inner atoms. They are the bulk material's, and lack a thin layer's confinement, though a monolayer's are those of the lone sheet. A crystal's have r²SCAN's shift from spin–orbit coupling, which nothing else has, and a glass's lie in the tails of its bands. Against 10 measured activation energies of H₂'s reaction with dangling bonds and of the H's loss, with zero-point terms, HSE06 was 0.35 eV off on average (16% of their size). That missed our marks, but beat predicting no change between like cases. The others' mean misses were: HISS 0.36 eV (17%), r²SCAN 0.39 eV (18%). At the Si and Ge of a channel, its barriers counted from H₂ in the gas were on average 0.33 eV too low (21%), and its energies to free an H atom 0.48 eV too high (18%). Some of the measured barriers count from H₂ dissolved in the oxide, which could move that first error by 0.1 eV (6%) either way. Those are all in Si, SiGe, SiC or SiO₂, and no other material's, passivant's or step's energy was checked. r²SCAN's anharmonic X–H stretches were on average 2.6% from 12 measured ones, some of them on free surfaces. That failed our check, as it did no better between like cases than predicting no change. Against 10 measured levels of dangling bonds at Si and SiC under SiO₂, HSE06 was 0.58 eV off on average (28% of the gap). That failed our check, as it did no better between like cases than predicting no change. On Si its +1/0 levels were on average 0.31 eV too low (28%), and its 0/−1 levels 0.13 eV too high (12%). On SiC those of a C adatom over a second-layer C, which may not be the measured centre, were 2.01 eV too high (62%). On the hollow site, which was tried afterwards, its +1/0 level was 0.43 eV too low (13%), and its 0/−1 level 0.92 eV too high (28%). Against 46 measured levels of main-group defects in bulk crystals, placed in the middle of such stacks' channels, HSE06 gave a value for 43, and was 0.13 eV off on average (7% of the gap). That missed our marks, but beat predicting no change between like cases. Against 24 measured levels of transition metals placed likewise, HSE06 was 0.18 eV off on average (13% of the gap). That passed our check. Against 9 measured levels in insulators, which are less surely assigned, HSE06 gave a value for 7, and was 0.54 eV off on average (8% of the insulator's calculated gap), mostly too low. That missed our marks, but beat predicting no change between like cases. Against 36 measured valence offsets at insulators, HSE06 was 0.73 eV off on average (36% of their size), mostly too low. That missed our marks, but beat predicting no change between like cases. HSE06's isotropic hyperfine couplings were a median of 22% from 9 measured ones. That missed our marks, but beat predicting no change between like cases. For Si₃N₄ on the polar faces of Al₀.₂₅Ga₀.₇₅N, the HSE06 barrier for holes from Al₀.₂₅Ga₀.₇₅N into amorphous Si₃N₄, at its (0001) face, is 0.83 eV (19% of the latter layer's calculated gap) under one laboratory's measurement. For Si₃N₄ on the polar faces of Al₀.₂₅Ga₀.₇₅N, the HSE06 barrier for electrons from Al₀.₂₅Ga₀.₇₅N into amorphous Si₃N₄, at its (0001) face, is 0.70 eV (94%) over one laboratory's measurement. At the nitride's K centre (a dangling bond on Si with three N behind it), HSE06 had the neutral's spin on that Si, as measured, at 6 of 6 sites, and the measured negative U at 2 of 6 sites (with no value at 1). The mean of its two levels was 1.22 eV too low (27% of the gap). This is no independent check. "], "members": [{"member": "2 F", "note": "At mid-gap HSE06 has the charge +1 when bare, and +1 with the passivant. In HSE06's charge −2 the passivant has left the defect's own atoms, and bonds to Si221 and Si232. In HSE06's charge −3 the passivant has left the defect's own atoms, and bonds to Si221 and Si232.", "HSE06": 8.64, "HISS": 8.94, "r²SCAN": 9.23}, {"member": "2 H", "note": "At mid-gap HSE06 has the charge +1 when bare, and +1 with the passivant. In HSE06's charge +3 the passivant has left the vacancy's neighbours, and bonds only to N5 and N259. That charge's energies and levels are those of the open vacancy with the passivant beside it. Bare: In r²SCAN charge −1 lies 0.52 eV lower, by its relaxation alone, once the defect has moved to a site nearby, which isn't counted here. With the passivant: In r²SCAN charge +3 lies 1.16 eV lower, by its relaxation alone, once the defect has moved to a site nearby, which isn't counted here. With the passivant: In charge +3 the atoms ended in different forms in HSE06 and r²SCAN, so part of their difference is one of structure. With the passivant: In HSE06's charge +2 the defect's rebonding has left Si226 short of a bond, about 5 Å away and 4.9 Å into the amorphous Si₃N₄ from interface 2, the N face, (000-1), of Al₀.₂₅Ga₀.₇₅N under Si₃N₄. A carrier on such an atom counts as staying at the defect, but the place given and the model of the images don't follow it there. ", "HSE06": 6.18, "HISS": 6.42, "r²SCAN": 6.35}, {"member": "F", "note": "At mid-gap HSE06 has the charge +1 when bare, and 0 with the passivant. With the passivant: In HSE06 these atoms have left their sites in the clean stack, by up to 2.4 Å: in charge −1 and −2, F293. The energies and levels of such a charge include that rearrangement. With the passivant: In charge +1 the atoms ended in different forms in HSE06 and r²SCAN, so part of their difference is one of structure. With the passivant: In HSE06's charge +1 the defect's rebonding has left Si226 short of a bond, about 5 Å away and 4.9 Å into the amorphous Si₃N₄ from interface 2, the N face, (000-1), of Al₀.₂₅Ga₀.₇₅N under Si₃N₄. A carrier on such an atom counts as staying at the defect, but the place given and the model of the images don't follow it there. ", "HSE06": 4.76, "HISS": 5.1, "r²SCAN": 5.25}, {"member": "H", "note": "At mid-gap HSE06 has the charge +1 when bare, and +2 with the passivant. In HSE06's charge +2 the passivant has left the vacancy's neighbours, and bonds only to N1. The vacancy has itself moved or spread, so that charge's energies and levels include a rearrangement. In HSE06's charge +1 the passivant has left the vacancy's neighbours, and bonds only to N244. That charge's energies and levels are those of the open vacancy with the passivant beside it. In HSE06's charge 0 the passivant has left the vacancy's neighbours, and bonds only to N244. That charge's energies and levels are those of the open vacancy with the passivant beside it. This site's other passivants may count from the higher form, so their energies needn't compare with these.", "HSE06": 3.6, "HISS": 3.6, "r²SCAN": 3.46}, {"member": "O", "note": "At mid-gap HSE06 has the charge +1 when bare, and +1 with the passivant.", "HSE06": 7.07, "HISS": 7.17, "r²SCAN": 7.46}], "agreement": {"margin": 0.05, "all methods": {"on_each_member's_sign": {"agree": 5, "disagree": 0}, "on_each_pair's_order": {"agree": 10, "disagree": 0}}, "HISS against HSE06": {"on_each_member's_sign": {"agree": 5, "disagree": 0}, "on_each_pair's_order": {"agree": 10, "disagree": 0}, "mean_difference": 0.196, "mean_absolute_difference_as_percent_of_the_mean_size": 3.2, "mean_absolute_difference_in_changes_between_members_as_percent_of_their_mean_size": 7.1}, "r²SCAN against HSE06": {"on_each_member's_sign": {"agree": 5, "disagree": 0}, "on_each_pair's_order": {"agree": 10, "disagree": 0}, "mean_difference": 0.3, "mean_absolute_difference_as_percent_of_the_mean_size": 5.9, "mean_absolute_difference_in_changes_between_members_as_percent_of_their_mean_size": 14.4}}}, {"quantity": "the energy that passivation takes up, in eV, with atoms exchanged with their elements and the Fermi level at mid-gap in Al₀.₂₅Ga₀.₇₅N", "methods_and_checks": ["Plane-wave PAW DFT, with waves that fade out about a cutoff of 510 eV and end at 561, the one k-point (¼, ¼, ¼) and 0.01 eV of Gaussian smearing. The meta-GGA r²SCAN and the screened hybrid HSE06 each relaxed all the atoms, at a fixed lattice. The learned potential PET-MAD proposed the forms. Each defect is in its lowest held charge, and a group such as OH is whole unless a note says otherwise. A layer's band edges are calculated apart, in the same functional on a k-mesh, and lined up by the potential at its inner atoms. They are the bulk material's, and lack a thin layer's confinement, though a monolayer's are those of the lone sheet. A crystal's have r²SCAN's shift from spin–orbit coupling, which nothing else has, and a glass's lie in the tails of its bands. Against 10 measured activation energies of H₂'s reaction with dangling bonds and of the H's loss, with zero-point terms, HSE06 was 0.35 eV off on average (16% of their size). That missed our marks, but beat predicting no change between like cases. The others' mean misses were: HISS 0.36 eV (17%), r²SCAN 0.39 eV (18%). At the Si and Ge of a channel, its barriers counted from H₂ in the gas were on average 0.33 eV too low (21%), and its energies to free an H atom 0.48 eV too high (18%). Some of the measured barriers count from H₂ dissolved in the oxide, which could move that first error by 0.1 eV (6%) either way. Those are all in Si, SiGe, SiC or SiO₂, and no other material's, passivant's or step's energy was checked. r²SCAN's anharmonic X–H stretches were on average 2.6% from 12 measured ones, some of them on free surfaces. That failed our check, as it did no better between like cases than predicting no change. Against 10 measured levels of dangling bonds at Si and SiC under SiO₂, HSE06 was 0.58 eV off on average (28% of the gap). That failed our check, as it did no better between like cases than predicting no change. On Si its +1/0 levels were on average 0.31 eV too low (28%), and its 0/−1 levels 0.13 eV too high (12%). On SiC those of a C adatom over a second-layer C, which may not be the measured centre, were 2.01 eV too high (62%). On the hollow site, which was tried afterwards, its +1/0 level was 0.43 eV too low (13%), and its 0/−1 level 0.92 eV too high (28%). Against 46 measured levels of main-group defects in bulk crystals, placed in the middle of such stacks' channels, HSE06 gave a value for 43, and was 0.13 eV off on average (7% of the gap). That missed our marks, but beat predicting no change between like cases. Against 24 measured levels of transition metals placed likewise, HSE06 was 0.18 eV off on average (13% of the gap). That passed our check. Against 9 measured levels in insulators, which are less surely assigned, HSE06 gave a value for 7, and was 0.54 eV off on average (8% of the insulator's calculated gap), mostly too low. That missed our marks, but beat predicting no change between like cases. Against 36 measured valence offsets at insulators, HSE06 was 0.73 eV off on average (36% of their size), mostly too low. That missed our marks, but beat predicting no change between like cases. HSE06's isotropic hyperfine couplings were a median of 22% from 9 measured ones. That missed our marks, but beat predicting no change between like cases. For Si₃N₄ on the polar faces of Al₀.₂₅Ga₀.₇₅N, the HSE06 barrier for holes from Al₀.₂₅Ga₀.₇₅N into amorphous Si₃N₄, at its (0001) face, is 0.83 eV (19% of the latter layer's calculated gap) under one laboratory's measurement. For Si₃N₄ on the polar faces of Al₀.₂₅Ga₀.₇₅N, the HSE06 barrier for electrons from Al₀.₂₅Ga₀.₇₅N into amorphous Si₃N₄, at its (0001) face, is 0.70 eV (94%) over one laboratory's measurement. At the nitride's K centre (a dangling bond on Si with three N behind it), HSE06 had the neutral's spin on that Si, as measured, at 6 of 6 sites, and the measured negative U at 2 of 6 sites (with no value at 1). The mean of its two levels was 1.22 eV too low (27% of the gap). This is no independent check. "], "members": [{"member": "2 F", "note": "At mid-gap HSE06 has the charge +1 when bare, and +1 with the passivant. In HSE06's charge −2 the passivant has left the defect's own atoms, and bonds to Si221 and Si232. In HSE06's charge −3 the passivant has left the defect's own atoms, and bonds to Si221 and Si232.", "HSE06": -7.09, "HISS": -7.64, "r²SCAN": -7.52}, {"member": "2 H", "note": "At mid-gap HSE06 has the charge +1 when bare, and +1 with the passivant. In HSE06's charge +3 the passivant has left the vacancy's neighbours, and bonds only to N5 and N259. That charge's energies and levels are those of the open vacancy with the passivant beside it. Bare: In r²SCAN charge −1 lies 0.52 eV lower, by its relaxation alone, once the defect has moved to a site nearby, which isn't counted here. With the passivant: In r²SCAN charge +3 lies 1.16 eV lower, by its relaxation alone, once the defect has moved to a site nearby, which isn't counted here. With the passivant: In charge +3 the atoms ended in different forms in HSE06 and r²SCAN, so part of their difference is one of structure. With the passivant: In HSE06's charge +2 the defect's rebonding has left Si226 short of a bond, about 5 Å away and 4.9 Å into the amorphous Si₃N₄ from interface 2, the N face, (000-1), of Al₀.₂₅Ga₀.₇₅N under Si₃N₄. A carrier on such an atom counts as staying at the defect, but the place given and the model of the images don't follow it there. ", "HSE06": -1.65, "HISS": -1.89, "r²SCAN": -1.68}, {"member": "F", "note": "At mid-gap HSE06 has the charge +1 when bare, and 0 with the passivant. With the passivant: In HSE06 these atoms have left their sites in the clean stack, by up to 2.4 Å: in charge −1 and −2, F293. The energies and levels of such a charge include that rearrangement. With the passivant: In charge +1 the atoms ended in different forms in HSE06 and r²SCAN, so part of their difference is one of structure. With the passivant: In HSE06's charge +1 the defect's rebonding has left Si226 short of a bond, about 5 Å away and 4.9 Å into the amorphous Si₃N₄ from interface 2, the N face, (000-1), of Al₀.₂₅Ga₀.₇₅N under Si₃N₄. A carrier on such an atom counts as staying at the defect, but the place given and the model of the images don't follow it there. ", "HSE06": -3.98, "HISS": -4.45, "r²SCAN": -4.4}, {"member": "H", "note": "At mid-gap HSE06 has the charge +1 when bare, and +2 with the passivant. In HSE06's charge +2 the passivant has left the vacancy's neighbours, and bonds only to N1. The vacancy has itself moved or spread, so that charge's energies and levels include a rearrangement. In HSE06's charge +1 the passivant has left the vacancy's neighbours, and bonds only to N244. That charge's energies and levels are those of the open vacancy with the passivant beside it. In HSE06's charge 0 the passivant has left the vacancy's neighbours, and bonds only to N244. That charge's energies and levels are those of the open vacancy with the passivant beside it. This site's other passivants may count from the higher form, so their energies needn't compare with these.", "HSE06": -1.34, "HISS": -1.34, "r²SCAN": -1.12}, {"member": "O", "note": "At mid-gap HSE06 has the charge +1 when bare, and +1 with the passivant.", "HSE06": -4.35, "HISS": -4.64, "r²SCAN": -4.63}], "agreement": {"margin": 0.05, "all methods": {"on_each_member's_sign": {"agree": 5, "disagree": 0}, "on_each_pair's_order": {"agree": 10, "disagree": 0}}, "HISS against HSE06": {"on_each_member's_sign": {"agree": 5, "disagree": 0}, "on_each_pair's_order": {"agree": 10, "disagree": 0}, "mean_difference": -0.31, "mean_absolute_difference_as_percent_of_the_mean_size": 8.4, "mean_absolute_difference_in_changes_between_members_as_percent_of_their_mean_size": 9.4}, "r²SCAN against HSE06": {"on_each_member's_sign": {"agree": 5, "disagree": 0}, "on_each_pair's_order": {"agree": 10, "disagree": 0}, "mean_difference": -0.188, "mean_absolute_difference_as_percent_of_the_mean_size": 7.5, "mean_absolute_difference_in_changes_between_members_as_percent_of_their_mean_size": 11.9}}}, {"quantity": "the level +2/+1 with the passivant, in eV over the valence edge of Al₀.₂₅Ga₀.₇₅N", "methods_and_checks": ["Plane-wave PAW DFT, with waves that fade out about a cutoff of 510 eV and end at 561, the one k-point (¼, ¼, ¼) and 0.01 eV of Gaussian smearing. The meta-GGA r²SCAN and the screened hybrid HSE06 each relaxed all the atoms, at a fixed lattice. The learned potential PET-MAD proposed the forms. Each defect is in its lowest held charge, and a group such as OH is whole unless a note says otherwise. A layer's band edges are calculated apart, in the same functional on a k-mesh, and lined up by the potential at its inner atoms. They are the bulk material's, and lack a thin layer's confinement, though a monolayer's are those of the lone sheet. A crystal's have r²SCAN's shift from spin–orbit coupling, which nothing else has, and a glass's lie in the tails of its bands. Against 10 measured activation energies of H₂'s reaction with dangling bonds and of the H's loss, with zero-point terms, HSE06 was 0.35 eV off on average (16% of their size). That missed our marks, but beat predicting no change between like cases. The others' mean misses were: HISS 0.36 eV (17%), r²SCAN 0.39 eV (18%). At the Si and Ge of a channel, its barriers counted from H₂ in the gas were on average 0.33 eV too low (21%), and its energies to free an H atom 0.48 eV too high (18%). Some of the measured barriers count from H₂ dissolved in the oxide, which could move that first error by 0.1 eV (6%) either way. Those are all in Si, SiGe, SiC or SiO₂, and no other material's, passivant's or step's energy was checked. r²SCAN's anharmonic X–H stretches were on average 2.6% from 12 measured ones, some of them on free surfaces. That failed our check, as it did no better between like cases than predicting no change. Against 10 measured levels of dangling bonds at Si and SiC under SiO₂, HSE06 was 0.58 eV off on average (28% of the gap). That failed our check, as it did no better between like cases than predicting no change. On Si its +1/0 levels were on average 0.31 eV too low (28%), and its 0/−1 levels 0.13 eV too high (12%). On SiC those of a C adatom over a second-layer C, which may not be the measured centre, were 2.01 eV too high (62%). On the hollow site, which was tried afterwards, its +1/0 level was 0.43 eV too low (13%), and its 0/−1 level 0.92 eV too high (28%). Against 46 measured levels of main-group defects in bulk crystals, placed in the middle of such stacks' channels, HSE06 gave a value for 43, and was 0.13 eV off on average (7% of the gap). That missed our marks, but beat predicting no change between like cases. Against 24 measured levels of transition metals placed likewise, HSE06 was 0.18 eV off on average (13% of the gap). That passed our check. Against 9 measured levels in insulators, which are less surely assigned, HSE06 gave a value for 7, and was 0.54 eV off on average (8% of the insulator's calculated gap), mostly too low. That missed our marks, but beat predicting no change between like cases. Against 36 measured valence offsets at insulators, HSE06 was 0.73 eV off on average (36% of their size), mostly too low. That missed our marks, but beat predicting no change between like cases. HSE06's isotropic hyperfine couplings were a median of 22% from 9 measured ones. That missed our marks, but beat predicting no change between like cases. For Si₃N₄ on the polar faces of Al₀.₂₅Ga₀.₇₅N, the HSE06 barrier for holes from Al₀.₂₅Ga₀.₇₅N into amorphous Si₃N₄, at its (0001) face, is 0.83 eV (19% of the latter layer's calculated gap) under one laboratory's measurement. For Si₃N₄ on the polar faces of Al₀.₂₅Ga₀.₇₅N, the HSE06 barrier for electrons from Al₀.₂₅Ga₀.₇₅N into amorphous Si₃N₄, at its (0001) face, is 0.70 eV (94%) over one laboratory's measurement. At the nitride's K centre (a dangling bond on Si with three N behind it), HSE06 had the neutral's spin on that Si, as measured, at 6 of 6 sites, and the measured negative U at 2 of 6 sites (with no value at 1). The mean of its two levels was 1.22 eV too low (27% of the gap). This is no independent check. "], "members": [{"member": "2 F", "note": "In HSE06's charge −2 the passivant has left the defect's own atoms, and bonds to Si221 and Si232. In HSE06's charge −3 the passivant has left the defect's own atoms, and bonds to Si221 and Si232.", "HSE06": 0.95, "HISS": 1.57, "TASK": 0.43, "r²SCAN": 0.46}, {"member": "2 H", "note": "In HSE06 these two charges are never the lowest together. In HSE06's charge +3 the passivant has left the vacancy's neighbours, and bonds only to N5 and N259. That charge's energies and levels are those of the open vacancy with the passivant beside it. Bare: In r²SCAN charge −1 lies 0.52 eV lower, by its relaxation alone, once the defect has moved to a site nearby, which isn't counted here. With the passivant: In r²SCAN charge +3 lies 1.16 eV lower, by its relaxation alone, once the defect has moved to a site nearby, which isn't counted here. With the passivant: In charge +3 the atoms ended in different forms in HSE06 and r²SCAN, so part of their difference is one of structure. With the passivant: In HSE06's charge +2 the defect's rebonding has left Si226 short of a bond, about 5 Å away and 4.9 Å into the amorphous Si₃N₄ from interface 2, the N face, (000-1), of Al₀.₂₅Ga₀.₇₅N under Si₃N₄. A carrier on such an atom counts as staying at the defect, but the place given and the model of the images don't follow it there. ", "HSE06": 0.77, "HISS": 1.07, "TASK": 0.46, "r²SCAN": 0.37}, {"member": "F", "note": "In HSE06 these two charges are never the lowest together. With the passivant: In HSE06 these atoms have left their sites in the clean stack, by up to 2.4 Å: in charge −1 and −2, F293. The energies and levels of such a charge include that rearrangement. With the passivant: In charge +1 the atoms ended in different forms in HSE06 and r²SCAN, so part of their difference is one of structure. With the passivant: In HSE06's charge +1 the defect's rebonding has left Si226 short of a bond, about 5 Å away and 4.9 Å into the amorphous Si₃N₄ from interface 2, the N face, (000-1), of Al₀.₂₅Ga₀.₇₅N under Si₃N₄. A carrier on such an atom counts as staying at the defect, but the place given and the model of the images don't follow it there. ", "HSE06": 3.16, "HISS": 3.62, "TASK": 2.79, "r²SCAN": 2.49}, {"member": "H", "note": "In HSE06 these two charges are never the lowest together. In HSE06's charge +2 the passivant has left the vacancy's neighbours, and bonds only to N1. The vacancy has itself moved or spread, so that charge's energies and levels include a rearrangement. In HSE06's charge +1 the passivant has left the vacancy's neighbours, and bonds only to N244. That charge's energies and levels are those of the open vacancy with the passivant beside it. In HSE06's charge 0 the passivant has left the vacancy's neighbours, and bonds only to N244. That charge's energies and levels are those of the open vacancy with the passivant beside it. This site's other passivants may count from the higher form, so their energies needn't compare with these.", "HSE06": 4.26, "HISS": 4.81, "TASK": 3.76, "r²SCAN": 3.39}], "agreement": {"margin": 0.05, "HISS against HSE06": {"on_each_member's_sign": {"agree": 4, "disagree": 0}, "on_each_pair's_order": {"agree": 6, "disagree": 0}, "mean_difference": 0.482, "mean_absolute_difference_as_percent_of_the_mean_size": 21.1, "mean_absolute_difference_in_changes_between_members_as_percent_of_their_mean_size": 8.3}, "TASK against HSE06": {"on_each_member's_sign": {"agree": 4, "disagree": 0}, "on_each_pair's_order": {"agree": 5, "disagree": 0, "too_close_to_tell": 1}, "mean_difference": -0.425, "mean_absolute_difference_as_percent_of_the_mean_size": 18.6, "mean_absolute_difference_in_changes_between_members_as_percent_of_their_mean_size": 6.0}, "r²SCAN against HSE06": {"on_each_member's_sign": {"agree": 4, "disagree": 0}, "on_each_pair's_order": {"agree": 6, "disagree": 0}, "mean_difference": -0.607, "mean_absolute_difference_as_percent_of_the_mean_size": 26.6, "mean_absolute_difference_in_changes_between_members_as_percent_of_their_mean_size": 12.5}}}, {"quantity": "the level +1/0 with the passivant, in eV over the valence edge of Al₀.₂₅Ga₀.₇₅N", "methods_and_checks": ["Plane-wave PAW DFT, with waves that fade out about a cutoff of 510 eV and end at 561, the one k-point (¼, ¼, ¼) and 0.01 eV of Gaussian smearing. The meta-GGA r²SCAN and the screened hybrid HSE06 each relaxed all the atoms, at a fixed lattice. The learned potential PET-MAD proposed the forms. Each defect is in its lowest held charge, and a group such as OH is whole unless a note says otherwise. A layer's band edges are calculated apart, in the same functional on a k-mesh, and lined up by the potential at its inner atoms. They are the bulk material's, and lack a thin layer's confinement, though a monolayer's are those of the lone sheet. A crystal's have r²SCAN's shift from spin–orbit coupling, which nothing else has, and a glass's lie in the tails of its bands. Against 10 measured activation energies of H₂'s reaction with dangling bonds and of the H's loss, with zero-point terms, HSE06 was 0.35 eV off on average (16% of their size). That missed our marks, but beat predicting no change between like cases. The others' mean misses were: HISS 0.36 eV (17%), r²SCAN 0.39 eV (18%). At the Si and Ge of a channel, its barriers counted from H₂ in the gas were on average 0.33 eV too low (21%), and its energies to free an H atom 0.48 eV too high (18%). Some of the measured barriers count from H₂ dissolved in the oxide, which could move that first error by 0.1 eV (6%) either way. Those are all in Si, SiGe, SiC or SiO₂, and no other material's, passivant's or step's energy was checked. r²SCAN's anharmonic X–H stretches were on average 2.6% from 12 measured ones, some of them on free surfaces. That failed our check, as it did no better between like cases than predicting no change. Against 10 measured levels of dangling bonds at Si and SiC under SiO₂, HSE06 was 0.58 eV off on average (28% of the gap). That failed our check, as it did no better between like cases than predicting no change. On Si its +1/0 levels were on average 0.31 eV too low (28%), and its 0/−1 levels 0.13 eV too high (12%). On SiC those of a C adatom over a second-layer C, which may not be the measured centre, were 2.01 eV too high (62%). On the hollow site, which was tried afterwards, its +1/0 level was 0.43 eV too low (13%), and its 0/−1 level 0.92 eV too high (28%). Against 46 measured levels of main-group defects in bulk crystals, placed in the middle of such stacks' channels, HSE06 gave a value for 43, and was 0.13 eV off on average (7% of the gap). That missed our marks, but beat predicting no change between like cases. Against 24 measured levels of transition metals placed likewise, HSE06 was 0.18 eV off on average (13% of the gap). That passed our check. Against 9 measured levels in insulators, which are less surely assigned, HSE06 gave a value for 7, and was 0.54 eV off on average (8% of the insulator's calculated gap), mostly too low. That missed our marks, but beat predicting no change between like cases. Against 36 measured valence offsets at insulators, HSE06 was 0.73 eV off on average (36% of their size), mostly too low. That missed our marks, but beat predicting no change between like cases. HSE06's isotropic hyperfine couplings were a median of 22% from 9 measured ones. That missed our marks, but beat predicting no change between like cases. For Si₃N₄ on the polar faces of Al₀.₂₅Ga₀.₇₅N, the HSE06 barrier for holes from Al₀.₂₅Ga₀.₇₅N into amorphous Si₃N₄, at its (0001) face, is 0.83 eV (19% of the latter layer's calculated gap) under one laboratory's measurement. For Si₃N₄ on the polar faces of Al₀.₂₅Ga₀.₇₅N, the HSE06 barrier for electrons from Al₀.₂₅Ga₀.₇₅N into amorphous Si₃N₄, at its (0001) face, is 0.70 eV (94%) over one laboratory's measurement. At the nitride's K centre (a dangling bond on Si with three N behind it), HSE06 had the neutral's spin on that Si, as measured, at 6 of 6 sites, and the measured negative U at 2 of 6 sites (with no value at 1). The mean of its two levels was 1.22 eV too low (27% of the gap). This is no independent check. "], "members": [{"member": "2 F", "note": "In HSE06 these two charges are never the lowest together. In HSE06's charge −2 the passivant has left the defect's own atoms, and bonds to Si221 and Si232. In HSE06's charge −3 the passivant has left the defect's own atoms, and bonds to Si221 and Si232.", "HSE06": 3.18, "HISS": 3.34, "TASK": 3.22, "r²SCAN": 2.53}, {"member": "F", "note": "In HSE06 these two charges are never the lowest together. With the passivant: In HSE06 these atoms have left their sites in the clean stack, by up to 2.4 Å: in charge −1 and −2, F293. The energies and levels of such a charge include that rearrangement. With the passivant: In charge +1 the atoms ended in different forms in HSE06 and r²SCAN, so part of their difference is one of structure. With the passivant: In HSE06's charge +1 the defect's rebonding has left Si226 short of a bond, about 5 Å away and 4.9 Å into the amorphous Si₃N₄ from interface 2, the N face, (000-1), of Al₀.₂₅Ga₀.₇₅N under Si₃N₄. A carrier on such an atom counts as staying at the defect, but the place given and the model of the images don't follow it there. ", "HSE06": -0.12, "HISS": -0.01, "TASK": -0.45, "r²SCAN": -0.57}, {"member": "H", "note": "In HSE06 these two charges are never the lowest together. In HSE06's charge +2 the passivant has left the vacancy's neighbours, and bonds only to N1. The vacancy has itself moved or spread, so that charge's energies and levels include a rearrangement. In HSE06's charge +1 the passivant has left the vacancy's neighbours, and bonds only to N244. That charge's energies and levels are those of the open vacancy with the passivant beside it. In HSE06's charge 0 the passivant has left the vacancy's neighbours, and bonds only to N244. That charge's energies and levels are those of the open vacancy with the passivant beside it. This site's other passivants may count from the higher form, so their energies needn't compare with these.", "HSE06": 1.39, "HISS": 1.72, "TASK": 1.07, "r²SCAN": 0.96}, {"member": "O", "note": "In HSE06 these two charges are never the lowest together.", "HSE06": 3.91, "HISS": 4.24, "TASK": 3.66, "r²SCAN": 3.22}], "agreement": {"margin": 0.05, "HISS against HSE06": {"on_each_member's_sign": {"agree": 3, "disagree": 0, "too_close_to_tell": 1}, "on_each_pair's_order": {"agree": 6, "disagree": 0}, "mean_difference": 0.232, "mean_absolute_difference_as_percent_of_the_mean_size": 10.8, "mean_absolute_difference_in_changes_between_members_as_percent_of_their_mean_size": 6.0}, "TASK against HSE06": {"on_each_member's_sign": {"agree": 4, "disagree": 0}, "on_each_pair's_order": {"agree": 6, "disagree": 0}, "mean_difference": -0.215, "mean_absolute_difference_as_percent_of_the_mean_size": 10.9, "mean_absolute_difference_in_changes_between_members_as_percent_of_their_mean_size": 8.5}, "r²SCAN against HSE06": {"on_each_member's_sign": {"agree": 4, "disagree": 0}, "on_each_pair's_order": {"agree": 6, "disagree": 0}, "mean_difference": -0.555, "mean_absolute_difference_as_percent_of_the_mean_size": 25.8, "mean_absolute_difference_in_changes_between_members_as_percent_of_their_mean_size": 7.1}}}, {"quantity": "the level +1/−1 with the passivant, in eV over the valence edge of Al₀.₂₅Ga₀.₇₅N", "methods_and_checks": ["Plane-wave PAW DFT, with waves that fade out about a cutoff of 510 eV and end at 561, the one k-point (¼, ¼, ¼) and 0.01 eV of Gaussian smearing. The meta-GGA r²SCAN and the screened hybrid HSE06 each relaxed all the atoms, at a fixed lattice. The learned potential PET-MAD proposed the forms. Each defect is in its lowest held charge, and a group such as OH is whole unless a note says otherwise. A layer's band edges are calculated apart, in the same functional on a k-mesh, and lined up by the potential at its inner atoms. They are the bulk material's, and lack a thin layer's confinement, though a monolayer's are those of the lone sheet. A crystal's have r²SCAN's shift from spin–orbit coupling, which nothing else has, and a glass's lie in the tails of its bands. Against 10 measured activation energies of H₂'s reaction with dangling bonds and of the H's loss, with zero-point terms, HSE06 was 0.35 eV off on average (16% of their size). That missed our marks, but beat predicting no change between like cases. The others' mean misses were: HISS 0.36 eV (17%), r²SCAN 0.39 eV (18%). At the Si and Ge of a channel, its barriers counted from H₂ in the gas were on average 0.33 eV too low (21%), and its energies to free an H atom 0.48 eV too high (18%). Some of the measured barriers count from H₂ dissolved in the oxide, which could move that first error by 0.1 eV (6%) either way. Those are all in Si, SiGe, SiC or SiO₂, and no other material's, passivant's or step's energy was checked. r²SCAN's anharmonic X–H stretches were on average 2.6% from 12 measured ones, some of them on free surfaces. That failed our check, as it did no better between like cases than predicting no change. Against 10 measured levels of dangling bonds at Si and SiC under SiO₂, HSE06 was 0.58 eV off on average (28% of the gap). That failed our check, as it did no better between like cases than predicting no change. On Si its +1/0 levels were on average 0.31 eV too low (28%), and its 0/−1 levels 0.13 eV too high (12%). On SiC those of a C adatom over a second-layer C, which may not be the measured centre, were 2.01 eV too high (62%). On the hollow site, which was tried afterwards, its +1/0 level was 0.43 eV too low (13%), and its 0/−1 level 0.92 eV too high (28%). Against 46 measured levels of main-group defects in bulk crystals, placed in the middle of such stacks' channels, HSE06 gave a value for 43, and was 0.13 eV off on average (7% of the gap). That missed our marks, but beat predicting no change between like cases. Against 24 measured levels of transition metals placed likewise, HSE06 was 0.18 eV off on average (13% of the gap). That passed our check. Against 9 measured levels in insulators, which are less surely assigned, HSE06 gave a value for 7, and was 0.54 eV off on average (8% of the insulator's calculated gap), mostly too low. That missed our marks, but beat predicting no change between like cases. Against 36 measured valence offsets at insulators, HSE06 was 0.73 eV off on average (36% of their size), mostly too low. That missed our marks, but beat predicting no change between like cases. HSE06's isotropic hyperfine couplings were a median of 22% from 9 measured ones. That missed our marks, but beat predicting no change between like cases. For Si₃N₄ on the polar faces of Al₀.₂₅Ga₀.₇₅N, the HSE06 barrier for holes from Al₀.₂₅Ga₀.₇₅N into amorphous Si₃N₄, at its (0001) face, is 0.83 eV (19% of the latter layer's calculated gap) under one laboratory's measurement. For Si₃N₄ on the polar faces of Al₀.₂₅Ga₀.₇₅N, the HSE06 barrier for electrons from Al₀.₂₅Ga₀.₇₅N into amorphous Si₃N₄, at its (0001) face, is 0.70 eV (94%) over one laboratory's measurement. At the nitride's K centre (a dangling bond on Si with three N behind it), HSE06 had the neutral's spin on that Si, as measured, at 6 of 6 sites, and the measured negative U at 2 of 6 sites (with no value at 1). The mean of its two levels was 1.22 eV too low (27% of the gap). This is no independent check. "], "members": [{"member": "2 F", "note": "In HSE06's charge −2 the passivant has left the defect's own atoms, and bonds to Si221 and Si232. In HSE06's charge −3 the passivant has left the defect's own atoms, and bonds to Si221 and Si232.", "HSE06": 2.39, "HISS": 2.61, "TASK": 2.21, "r²SCAN": 1.79}, {"member": "O", "HSE06": 3.21, "HISS": 3.59, "TASK": 2.87, "r²SCAN": 2.58}], "agreement": {"margin": 0.05, "HISS against HSE06": {"on_each_member's_sign": {"agree": 2, "disagree": 0}, "on_each_pair's_order": {"agree": 1, "disagree": 0}, "mean_difference": 0.3, "mean_absolute_difference_as_percent_of_the_mean_size": 10.7, "mean_absolute_difference_in_changes_between_members_as_percent_of_their_mean_size": 19.5}, "TASK against HSE06": {"on_each_member's_sign": {"agree": 2, "disagree": 0}, "on_each_pair's_order": {"agree": 1, "disagree": 0}, "mean_difference": -0.26, "mean_absolute_difference_as_percent_of_the_mean_size": 9.3, "mean_absolute_difference_in_changes_between_members_as_percent_of_their_mean_size": 19.5}, "r²SCAN against HSE06": {"on_each_member's_sign": {"agree": 2, "disagree": 0}, "on_each_pair's_order": {"agree": 1, "disagree": 0}, "mean_difference": -0.615, "mean_absolute_difference_as_percent_of_the_mean_size": 22.0, "mean_absolute_difference_in_changes_between_members_as_percent_of_their_mean_size": 3.7}}}, {"quantity": "the level 0/−1 with the passivant, in eV over the valence edge of Al₀.₂₅Ga₀.₇₅N", "methods_and_checks": ["Plane-wave PAW DFT, with waves that fade out about a cutoff of 510 eV and end at 561, the one k-point (¼, ¼, ¼) and 0.01 eV of Gaussian smearing. The meta-GGA r²SCAN and the screened hybrid HSE06 each relaxed all the atoms, at a fixed lattice. The learned potential PET-MAD proposed the forms. Each defect is in its lowest held charge, and a group such as OH is whole unless a note says otherwise. A layer's band edges are calculated apart, in the same functional on a k-mesh, and lined up by the potential at its inner atoms. They are the bulk material's, and lack a thin layer's confinement, though a monolayer's are those of the lone sheet. A crystal's have r²SCAN's shift from spin–orbit coupling, which nothing else has, and a glass's lie in the tails of its bands. Against 10 measured activation energies of H₂'s reaction with dangling bonds and of the H's loss, with zero-point terms, HSE06 was 0.35 eV off on average (16% of their size). That missed our marks, but beat predicting no change between like cases. The others' mean misses were: HISS 0.36 eV (17%), r²SCAN 0.39 eV (18%). At the Si and Ge of a channel, its barriers counted from H₂ in the gas were on average 0.33 eV too low (21%), and its energies to free an H atom 0.48 eV too high (18%). Some of the measured barriers count from H₂ dissolved in the oxide, which could move that first error by 0.1 eV (6%) either way. Those are all in Si, SiGe, SiC or SiO₂, and no other material's, passivant's or step's energy was checked. r²SCAN's anharmonic X–H stretches were on average 2.6% from 12 measured ones, some of them on free surfaces. That failed our check, as it did no better between like cases than predicting no change. Against 10 measured levels of dangling bonds at Si and SiC under SiO₂, HSE06 was 0.58 eV off on average (28% of the gap). That failed our check, as it did no better between like cases than predicting no change. On Si its +1/0 levels were on average 0.31 eV too low (28%), and its 0/−1 levels 0.13 eV too high (12%). On SiC those of a C adatom over a second-layer C, which may not be the measured centre, were 2.01 eV too high (62%). On the hollow site, which was tried afterwards, its +1/0 level was 0.43 eV too low (13%), and its 0/−1 level 0.92 eV too high (28%). Against 46 measured levels of main-group defects in bulk crystals, placed in the middle of such stacks' channels, HSE06 gave a value for 43, and was 0.13 eV off on average (7% of the gap). That missed our marks, but beat predicting no change between like cases. Against 24 measured levels of transition metals placed likewise, HSE06 was 0.18 eV off on average (13% of the gap). That passed our check. Against 9 measured levels in insulators, which are less surely assigned, HSE06 gave a value for 7, and was 0.54 eV off on average (8% of the insulator's calculated gap), mostly too low. That missed our marks, but beat predicting no change between like cases. Against 36 measured valence offsets at insulators, HSE06 was 0.73 eV off on average (36% of their size), mostly too low. That missed our marks, but beat predicting no change between like cases. HSE06's isotropic hyperfine couplings were a median of 22% from 9 measured ones. That missed our marks, but beat predicting no change between like cases. For Si₃N₄ on the polar faces of Al₀.₂₅Ga₀.₇₅N, the HSE06 barrier for holes from Al₀.₂₅Ga₀.₇₅N into amorphous Si₃N₄, at its (0001) face, is 0.83 eV (19% of the latter layer's calculated gap) under one laboratory's measurement. For Si₃N₄ on the polar faces of Al₀.₂₅Ga₀.₇₅N, the HSE06 barrier for electrons from Al₀.₂₅Ga₀.₇₅N into amorphous Si₃N₄, at its (0001) face, is 0.70 eV (94%) over one laboratory's measurement. At the nitride's K centre (a dangling bond on Si with three N behind it), HSE06 had the neutral's spin on that Si, as measured, at 6 of 6 sites, and the measured negative U at 2 of 6 sites (with no value at 1). The mean of its two levels was 1.22 eV too low (27% of the gap). This is no independent check. "], "members": [{"member": "2 F", "note": "In HSE06 these two charges are never the lowest together. In HSE06's charge −2 the passivant has left the defect's own atoms, and bonds to Si221 and Si232. In HSE06's charge −3 the passivant has left the defect's own atoms, and bonds to Si221 and Si232.", "HSE06": 1.59, "HISS": 1.89, "TASK": 1.2, "r²SCAN": 1.04}, {"member": "F", "note": "In HSE06 these two charges are never the lowest together. With the passivant: In HSE06 these atoms have left their sites in the clean stack, by up to 2.4 Å: in charge −1 and −2, F293. The energies and levels of such a charge include that rearrangement. With the passivant: In charge +1 the atoms ended in different forms in HSE06 and r²SCAN, so part of their difference is one of structure. With the passivant: In HSE06's charge +1 the defect's rebonding has left Si226 short of a bond, about 5 Å away and 4.9 Å into the amorphous Si₃N₄ from interface 2, the N face, (000-1), of Al₀.₂₅Ga₀.₇₅N under Si₃N₄. A carrier on such an atom counts as staying at the defect, but the place given and the model of the images don't follow it there. ", "HSE06": 6.69, "HISS": 7.45, "TASK": 6.49, "r²SCAN": 5.91}, {"member": "O", "note": "In HSE06 these two charges are never the lowest together.", "HSE06": 2.51, "HISS": 2.94, "TASK": 2.09, "r²SCAN": 1.94}], "agreement": {"margin": 0.05, "HISS against HSE06": {"on_each_member's_sign": {"agree": 3, "disagree": 0}, "on_each_pair's_order": {"agree": 3, "disagree": 0}, "mean_difference": 0.497, "mean_absolute_difference_as_percent_of_the_mean_size": 13.8, "mean_absolute_difference_in_changes_between_members_as_percent_of_their_mean_size": 9.0}, "TASK against HSE06": {"on_each_member's_sign": {"agree": 3, "disagree": 0}, "on_each_pair's_order": {"agree": 3, "disagree": 0}, "mean_difference": -0.337, "mean_absolute_difference_as_percent_of_the_mean_size": 9.4, "mean_absolute_difference_in_changes_between_members_as_percent_of_their_mean_size": 4.3}, "r²SCAN against HSE06": {"on_each_member's_sign": {"agree": 3, "disagree": 0}, "on_each_pair's_order": {"agree": 3, "disagree": 0}, "mean_difference": -0.633, "mean_absolute_difference_as_percent_of_the_mean_size": 17.6, "mean_absolute_difference_in_changes_between_members_as_percent_of_their_mean_size": 4.5}}}, {"quantity": "the level −1/−2 with the passivant, in eV over the valence edge of Al₀.₂₅Ga₀.₇₅N", "methods_and_checks": ["Plane-wave PAW DFT, with waves that fade out about a cutoff of 510 eV and end at 561, the one k-point (¼, ¼, ¼) and 0.01 eV of Gaussian smearing. The meta-GGA r²SCAN and the screened hybrid HSE06 each relaxed all the atoms, at a fixed lattice. The learned potential PET-MAD proposed the forms. Each defect is in its lowest held charge, and a group such as OH is whole unless a note says otherwise. A layer's band edges are calculated apart, in the same functional on a k-mesh, and lined up by the potential at its inner atoms. They are the bulk material's, and lack a thin layer's confinement, though a monolayer's are those of the lone sheet. A crystal's have r²SCAN's shift from spin–orbit coupling, which nothing else has, and a glass's lie in the tails of its bands. Against 10 measured activation energies of H₂'s reaction with dangling bonds and of the H's loss, with zero-point terms, HSE06 was 0.35 eV off on average (16% of their size). That missed our marks, but beat predicting no change between like cases. The others' mean misses were: HISS 0.36 eV (17%), r²SCAN 0.39 eV (18%). At the Si and Ge of a channel, its barriers counted from H₂ in the gas were on average 0.33 eV too low (21%), and its energies to free an H atom 0.48 eV too high (18%). Some of the measured barriers count from H₂ dissolved in the oxide, which could move that first error by 0.1 eV (6%) either way. Those are all in Si, SiGe, SiC or SiO₂, and no other material's, passivant's or step's energy was checked. r²SCAN's anharmonic X–H stretches were on average 2.6% from 12 measured ones, some of them on free surfaces. That failed our check, as it did no better between like cases than predicting no change. Against 10 measured levels of dangling bonds at Si and SiC under SiO₂, HSE06 was 0.58 eV off on average (28% of the gap). That failed our check, as it did no better between like cases than predicting no change. On Si its +1/0 levels were on average 0.31 eV too low (28%), and its 0/−1 levels 0.13 eV too high (12%). On SiC those of a C adatom over a second-layer C, which may not be the measured centre, were 2.01 eV too high (62%). On the hollow site, which was tried afterwards, its +1/0 level was 0.43 eV too low (13%), and its 0/−1 level 0.92 eV too high (28%). Against 46 measured levels of main-group defects in bulk crystals, placed in the middle of such stacks' channels, HSE06 gave a value for 43, and was 0.13 eV off on average (7% of the gap). That missed our marks, but beat predicting no change between like cases. Against 24 measured levels of transition metals placed likewise, HSE06 was 0.18 eV off on average (13% of the gap). That passed our check. Against 9 measured levels in insulators, which are less surely assigned, HSE06 gave a value for 7, and was 0.54 eV off on average (8% of the insulator's calculated gap), mostly too low. That missed our marks, but beat predicting no change between like cases. Against 36 measured valence offsets at insulators, HSE06 was 0.73 eV off on average (36% of their size), mostly too low. That missed our marks, but beat predicting no change between like cases. HSE06's isotropic hyperfine couplings were a median of 22% from 9 measured ones. That missed our marks, but beat predicting no change between like cases. For Si₃N₄ on the polar faces of Al₀.₂₅Ga₀.₇₅N, the HSE06 barrier for holes from Al₀.₂₅Ga₀.₇₅N into amorphous Si₃N₄, at its (0001) face, is 0.83 eV (19% of the latter layer's calculated gap) under one laboratory's measurement. For Si₃N₄ on the polar faces of Al₀.₂₅Ga₀.₇₅N, the HSE06 barrier for electrons from Al₀.₂₅Ga₀.₇₅N into amorphous Si₃N₄, at its (0001) face, is 0.70 eV (94%) over one laboratory's measurement. At the nitride's K centre (a dangling bond on Si with three N behind it), HSE06 had the neutral's spin on that Si, as measured, at 6 of 6 sites, and the measured negative U at 2 of 6 sites (with no value at 1). The mean of its two levels was 1.22 eV too low (27% of the gap). This is no independent check. "], "members": [{"member": "2 F", "note": "In HSE06 these two charges are never the lowest together. In HSE06's charge −2 the passivant has left the defect's own atoms, and bonds to Si221 and Si232. In HSE06's charge −3 the passivant has left the defect's own atoms, and bonds to Si221 and Si232.", "HSE06": 5.82, "HISS": 6.64, "TASK": 5.3, "r²SCAN": 5.16}, {"member": "F", "note": "In HSE06 these two charges are never the lowest together. With the passivant: In HSE06 these atoms have left their sites in the clean stack, by up to 2.4 Å: in charge −1 and −2, F293. The energies and levels of such a charge include that rearrangement. With the passivant: In charge +1 the atoms ended in different forms in HSE06 and r²SCAN, so part of their difference is one of structure. With the passivant: In HSE06's charge +1 the defect's rebonding has left Si226 short of a bond, about 5 Å away and 4.9 Å into the amorphous Si₃N₄ from interface 2, the N face, (000-1), of Al₀.₂₅Ga₀.₇₅N under Si₃N₄. A carrier on such an atom counts as staying at the defect, but the place given and the model of the images don't follow it there. ", "HSE06": 2.56, "HISS": 3.0, "TASK": 2.11, "r²SCAN": 2.04}], "agreement": {"margin": 0.05, "HISS against HSE06": {"on_each_member's_sign": {"agree": 2, "disagree": 0}, "on_each_pair's_order": {"agree": 1, "disagree": 0}, "mean_difference": 0.63, "mean_absolute_difference_as_percent_of_the_mean_size": 15.0, "mean_absolute_difference_in_changes_between_members_as_percent_of_their_mean_size": 11.7}, "TASK against HSE06": {"on_each_member's_sign": {"agree": 2, "disagree": 0}, "on_each_pair's_order": {"agree": 1, "disagree": 0}, "mean_difference": -0.485, "mean_absolute_difference_as_percent_of_the_mean_size": 11.6, "mean_absolute_difference_in_changes_between_members_as_percent_of_their_mean_size": 2.1}, "r²SCAN against HSE06": {"on_each_member's_sign": {"agree": 2, "disagree": 0}, "on_each_pair's_order": {"agree": 1, "disagree": 0}, "mean_difference": -0.59, "mean_absolute_difference_as_percent_of_the_mean_size": 14.1, "mean_absolute_difference_in_changes_between_members_as_percent_of_their_mean_size": 4.3}}}, {"quantity": "the level +2/0 with the passivant, in eV over the valence edge of Al₀.₂₅Ga₀.₇₅N", "methods_and_checks": ["Plane-wave PAW DFT, with waves that fade out about a cutoff of 510 eV and end at 561, the one k-point (¼, ¼, ¼) and 0.01 eV of Gaussian smearing. The meta-GGA r²SCAN and the screened hybrid HSE06 each relaxed all the atoms, at a fixed lattice. The learned potential PET-MAD proposed the forms. Each defect is in its lowest held charge, and a group such as OH is whole unless a note says otherwise. A layer's band edges are calculated apart, in the same functional on a k-mesh, and lined up by the potential at its inner atoms. They are the bulk material's, and lack a thin layer's confinement, though a monolayer's are those of the lone sheet. A crystal's have r²SCAN's shift from spin–orbit coupling, which nothing else has, and a glass's lie in the tails of its bands. Against 10 measured activation energies of H₂'s reaction with dangling bonds and of the H's loss, with zero-point terms, HSE06 was 0.35 eV off on average (16% of their size). That missed our marks, but beat predicting no change between like cases. The others' mean misses were: HISS 0.36 eV (17%), r²SCAN 0.39 eV (18%). At the Si and Ge of a channel, its barriers counted from H₂ in the gas were on average 0.33 eV too low (21%), and its energies to free an H atom 0.48 eV too high (18%). Some of the measured barriers count from H₂ dissolved in the oxide, which could move that first error by 0.1 eV (6%) either way. Those are all in Si, SiGe, SiC or SiO₂, and no other material's, passivant's or step's energy was checked. r²SCAN's anharmonic X–H stretches were on average 2.6% from 12 measured ones, some of them on free surfaces. That failed our check, as it did no better between like cases than predicting no change. Against 10 measured levels of dangling bonds at Si and SiC under SiO₂, HSE06 was 0.58 eV off on average (28% of the gap). That failed our check, as it did no better between like cases than predicting no change. On Si its +1/0 levels were on average 0.31 eV too low (28%), and its 0/−1 levels 0.13 eV too high (12%). On SiC those of a C adatom over a second-layer C, which may not be the measured centre, were 2.01 eV too high (62%). On the hollow site, which was tried afterwards, its +1/0 level was 0.43 eV too low (13%), and its 0/−1 level 0.92 eV too high (28%). Against 46 measured levels of main-group defects in bulk crystals, placed in the middle of such stacks' channels, HSE06 gave a value for 43, and was 0.13 eV off on average (7% of the gap). That missed our marks, but beat predicting no change between like cases. Against 24 measured levels of transition metals placed likewise, HSE06 was 0.18 eV off on average (13% of the gap). That passed our check. Against 9 measured levels in insulators, which are less surely assigned, HSE06 gave a value for 7, and was 0.54 eV off on average (8% of the insulator's calculated gap), mostly too low. That missed our marks, but beat predicting no change between like cases. Against 36 measured valence offsets at insulators, HSE06 was 0.73 eV off on average (36% of their size), mostly too low. That missed our marks, but beat predicting no change between like cases. HSE06's isotropic hyperfine couplings were a median of 22% from 9 measured ones. That missed our marks, but beat predicting no change between like cases. For Si₃N₄ on the polar faces of Al₀.₂₅Ga₀.₇₅N, the HSE06 barrier for holes from Al₀.₂₅Ga₀.₇₅N into amorphous Si₃N₄, at its (0001) face, is 0.83 eV (19% of the latter layer's calculated gap) under one laboratory's measurement. For Si₃N₄ on the polar faces of Al₀.₂₅Ga₀.₇₅N, the HSE06 barrier for electrons from Al₀.₂₅Ga₀.₇₅N into amorphous Si₃N₄, at its (0001) face, is 0.70 eV (94%) over one laboratory's measurement. At the nitride's K centre (a dangling bond on Si with three N behind it), HSE06 had the neutral's spin on that Si, as measured, at 6 of 6 sites, and the measured negative U at 2 of 6 sites (with no value at 1). The mean of its two levels was 1.22 eV too low (27% of the gap). This is no independent check. "], "members": [{"member": "F", "note": "With the passivant: In HSE06 these atoms have left their sites in the clean stack, by up to 2.4 Å: in charge −1 and −2, F293. The energies and levels of such a charge include that rearrangement. With the passivant: In charge +1 the atoms ended in different forms in HSE06 and r²SCAN, so part of their difference is one of structure. With the passivant: In HSE06's charge +1 the defect's rebonding has left Si226 short of a bond, about 5 Å away and 4.9 Å into the amorphous Si₃N₄ from interface 2, the N face, (000-1), of Al₀.₂₅Ga₀.₇₅N under Si₃N₄. A carrier on such an atom counts as staying at the defect, but the place given and the model of the images don't follow it there. ", "HSE06": 1.52, "HISS": 1.81, "TASK": 1.17, "r²SCAN": 0.96}, {"member": "H", "note": "In HSE06's charge +2 the passivant has left the vacancy's neighbours, and bonds only to N1. The vacancy has itself moved or spread, so that charge's energies and levels include a rearrangement. In HSE06's charge +1 the passivant has left the vacancy's neighbours, and bonds only to N244. That charge's energies and levels are those of the open vacancy with the passivant beside it. In HSE06's charge 0 the passivant has left the vacancy's neighbours, and bonds only to N244. That charge's energies and levels are those of the open vacancy with the passivant beside it. This site's other passivants may count from the higher form, so their energies needn't compare with these.", "HSE06": 2.83, "HISS": 3.26, "TASK": 2.41, "r²SCAN": 2.17}], "agreement": {"margin": 0.05, "HISS against HSE06": {"on_each_member's_sign": {"agree": 2, "disagree": 0}, "on_each_pair's_order": {"agree": 1, "disagree": 0}, "mean_difference": 0.36, "mean_absolute_difference_as_percent_of_the_mean_size": 16.6, "mean_absolute_difference_in_changes_between_members_as_percent_of_their_mean_size": 10.7}, "TASK against HSE06": {"on_each_member's_sign": {"agree": 2, "disagree": 0}, "on_each_pair's_order": {"agree": 1, "disagree": 0}, "mean_difference": -0.385, "mean_absolute_difference_as_percent_of_the_mean_size": 17.7, "mean_absolute_difference_in_changes_between_members_as_percent_of_their_mean_size": 5.3}, "r²SCAN against HSE06": {"on_each_member's_sign": {"agree": 2, "disagree": 0}, "on_each_pair's_order": {"agree": 1, "disagree": 0}, "mean_difference": -0.61, "mean_absolute_difference_as_percent_of_the_mean_size": 28.0, "mean_absolute_difference_in_changes_between_members_as_percent_of_their_mean_size": 7.6}}}]}